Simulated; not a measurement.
{"formula": "Y6PtAs2Se3", "space_group": "C2/m", "property": "electric field gradients and quadrupole couplings", "method": {"name": "r²SCAN", "program": "dft", "known_error": "In our tests on 74 crystals, 83 quadrupole couplings of various elements lay typically 10% from the measured ones, and within 25% four times in five, though small ones can be far off."}, "notes": ["The gradients are for atoms at rest. Vzz is the tensor's principal value of largest size. A coupling is the size of eQVzz/h, for the isotope's tabulated quadrupole moment Q (Stone, IAEA, INDC(NDS)-0833, 2021). A site's number counts its element's sites in the structure's order.", "Spin–orbit coupling is left out, which can move the gradients at and beside Pt. In our tests it moved some heavy elements' by next to nothing, and Bi's in Bi₂Se₃ by over half."], "caution": "Some of these results are doubtful; see the notes after them.", "values": {"sites": {"Y1": {"Vzz_1e21_V_per_m2": -2.72, "asymmetry": 0.05}, "Y2": {"Vzz_1e21_V_per_m2": 0.55, "asymmetry": 0.43}, "Y3": {"Vzz_1e21_V_per_m2": -1.17, "asymmetry": 0.17}, "Pt": {"Vzz_1e21_V_per_m2": null}, "As": {"Vzz_1e21_V_per_m2": 1.31, "asymmetry": 0.52, "Vzz_axis": "at 59° to its shortest bond (to Y)", "isotope": "75As", "quadrupole_coupling_size_MHz": 9.86, "highest_NQR_line_MHz": 5.15}, "Se1": {"Vzz_1e21_V_per_m2": 1.25, "asymmetry": 0.5}, "Se2": {"Vzz_1e21_V_per_m2": -1.6, "asymmetry": 0.56}}}, "structure": {"cell": {"a": 18.011, "b": 4.067, "c": 8.256, "beta": 103.71}, "sites": [["Y", "4i", 0.1634, 0, 0.0878], ["Y", "4i", 0.1695, 0, 0.5755], ["Y", "4i", 0.4984, 0, 0.7646], ["Pt", "2a", 0, 0, 0], ["As", "4i", 0.3329, 0, 0.6658], ["Se", "2c", 0, 0, 0.5], ["Se", "4i", 0.3303, 0, 0.1687]], "relaxed_in": "r²SCAN", "starting_structure": "a calculated one from the Alexandria database"}, "ground_state": {"method": "r²SCAN", "program": "dft", "energy_above_hull_meV_per_atom": 30, "magnetic_order": "none"}, "notes_on_the_results": {"notes": ["In 10²¹ V/m², Vzz comes out as −27.4 (asymmetry 0.18) at Pt. That isn't given as a value, since it's what is left of large parts that cancel, on which our codes have disagreed.", "By Löwdin's projections, As's p orbital along the axis of Vzz holds 1.37 electrons, and the two across it 1.36 each on average. These counts move charge from anions to cations, so they compare only between sites with like neighbours, and to about 0.03 electron. In our tests an imbalance of under 0.2 electron followed the gradient poorly.", "At Y1, Y2, Y3, Se1 and Se2, a coarser mesh of k-points may change the gradient by up to a quarter, or by 0.04 × 10²¹ V/m² where it is small."]}, "run_times": {"this_property": ["r²SCAN single point with electric field gradients, 2 runs (12 atoms): 17 s (288 k-points) and 27 s (756 k-points) on 16 vCPUs (AMD EPYC).", "r²SCAN single point (12 atoms, 288 k-points): 25 s on 16 vCPUs (AMD EPYC).", "Together these used 18 vCPU-minutes."]}}